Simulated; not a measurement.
{"formula": "C6H5AgN2O2S", "space_group": "P2_12_12_1", "property": "Bader charges", "method": {"name": "r²SCAN+rVV10, with Bader's analysis of the density", "program": "our DFT code", "known_error": "In our tests on over 100 crystals, our DFT code's and VASP's mean charges of an element differed by 0.01 e in the median, and by about 0.3 e at most, in perchlorates, where our DFT code's match a calculation with all the electrons."}, "notes": ["Sites are numbered by element in the order of the structure's list, and are given only where an element's atoms differ by 0.05 e or more.", "A Bader charge is not an oxidation state: in a salt it's usually smaller, and in an alloy it also counts how the atoms share the space.", "Our own script averages the atoms' charges, and gives any maximum of the density on a bond between two like atoms of a non-metal or metalloid to those atoms.", "The remaining notes are on the crystal's structure and ground state.", "r²SCAN+rVV10 puts Cu's and Ag's filled d levels too high, so such a compound's gap is typically 0.6 to 1.1 eV too narrow, and can close."], "values": {"mean_charges_e": {"Ag": 0.67, "C": 0.62, "O": -1.25, "N": -1.28, "H": 0.1, "S": 0.17}, "charges_of_unlike_sites_e": {"C1": 0.56, "C2": -0.13, "C3": 1.77, "C4": 1.01, "C5": -0.03, "C6": 0.52, "H1": 0.11, "H2": 0.08, "H3": 0.13, "H4": 0.1, "H5": 0.1}, "mean_basin_volumes_Å3": {"Ag": 20.0, "C": 8.2, "O": 15.5, "N": 14.1, "H": 5.5, "S": 19.6}}, "structure": {"cell": {"a": 4.956, "b": 7.248, "c": 19.721}, "sites": [["Ag", "4a", 0.0837, 0.1243, 0.2022], ["C", "4a", 0.0165, 0.5849, 0.0159], ["C", "4a", 0.0366, 0.3214, 0.6702], ["C", "4a", 0.121, 0.6403, 0.8256], ["C", "4a", 0.1263, 0.9711, 0.3833], ["C", "4a", 0.2189, 0.4524, 0.0127], ["C", "4a", 0.2325, 0.3285, 0.0661], ["O", "4a", 0.0178, 0.5039, 0.854], ["O", "4a", 0.1614, 0.3599, 0.2918], ["N", "4a", 0.0591, 0.3361, 0.118], ["N", "4a", 0.1553, 0.0963, 0.4322], ["H", "4a", 0.0054, 0.1858, 0.5243], ["H", "4a", 0.1367, 0.3309, 0.6212], ["H", "4a", 0.1174, 0.7801, 0.5693], ["H", "4a", 0.1929, 0.3211, 0.7096], ["H", "4a", 0.1442, 0.5529, 0.47], ["S", "4a", 0.1552, 0.0276, 0.8138]], "relaxed_in": "r²SCAN+rVV10", "starting_structure": "a measured one from the Crystallography Open Database"}, "ground_state": {"method": "r²SCAN+rVV10", "program": "our DFT code", "energy_above_hull_meV_per_atom": 267, "magnetic_order": "none"}, "notes_on_the_results": {"notes": ["The remaining notes are on the crystal's structure and ground state.", "Its volume ends 5% smaller than in the measured structure from which it began. The calculation leaves out thermal and zero-point expansion."]}, "run_times": {"this_property": ["Our DFT code, r²SCAN+rVV10 single point with Bader charges (68 atoms, 72 k-points): 56 s on 16 vCPUs (AMD EPYC)."]}}